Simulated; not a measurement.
{"step": "CCCC* → CCC* + C*", "face": "PtSi(011)", "about": "Part of a survey of atoms and small clusters of C, B, Si and P, some with N or O, which a precursor or co-reactant might leave in the thermal atomic layer deposition of PtSi on itself. The slab was cut from the crystal at rev-vdW-DF2's lattice (a = 5.657, b = 3.626, c = 5.967 Å), and is 8.2 Å thick, with its lowest 50% of atoms held and Si outermost. In rev-vdW-DF2 it had the lowest surface energy of 37 endings of 9 low-index faces that aren't polar, each in its smallest cell, at chemical potentials midway between those of the film's equilibria with its two neighbouring solids. In rev-vdW-DF2's tests of this slab with Cl, CO and an adatom, a finer k-mesh than the energies' moved an energy of adsorption by up to 0.02 eV (1.4%), and more held layers by 0.11 eV (9.7%), where the percentages are of those energies' mean size.", "method": "Plane-wave PAW DFT in our DFT code. rev-vdW-DF2 made the structures and vibrations, from starts that learned potentials proposed, and r²SCAN+rVV10, optB88-vdW and RPBE are single points on those structures. optB88-vdW is close kin to rev-vdW-DF2, so their agreement shows little, and RPBE has no dispersion, so it binds large fragments too weakly. A star marks what is adsorbed. Each fragment is alone in its cell on a clean face, where a film that grows is crowded and rough. Energies are electronic, with no zero-point energy unless they say so. The slab is Pt48Si48, with its lowest 48 atoms held, in a cell of 1.58 nm² by 22.5 Å, with a dipole correction. Its k-mesh is 2×2 shifted for structures and 2×2 shifted for energies, which are extrapolated from a Gaussian smearing of 0.2 eV. Each energy had a search for lower electronic states. rev-vdW-DF2's also tested for a magnet, and the other methods have spin only where it found one. Wavenumbers are with the slab held still, so by the reduced mass the stretch of a bond to one of its atoms is too low, by up to about half where that atom is much the lighter. Reactants and products are each at their lowest found, and apart, from runs that aren't among those timed here. Atoms count as bonded within 1.22 times the sum of their covalent radii plus 0.1 Å, and hollows of different stacking aren't told apart.", "search": "The learned potential PET-MAD began 18 scans and 40 guesses with the bonds half made, and refined the lowest, which it also tried at 24 other places. Another learned potential climbed from 32 copies of the lowest tops. DFT tried 3 of the lowest paths, and a lower one may exist. Moves between sites and conformers are taken to be faster than the step. One calculator jumped between all these structures, which is the likely cause of any warning on its trajectory's energy.", "known_errors": ["Against 15 barriers of small molecules on Ru, Rh, Ir and NiAl, derived from measurements (three are those of functionals that match molecular beams, one of them RPBE), the mean absolute error was 0.41 eV (46% of the mean size) in rev-vdW-DF2, 0.50 (55%) in r²SCAN+rVV10, 0.35 (39%) in optB88-vdW and 0.16 (18%) in RPBE. On average rev-vdW-DF2 put the 7 from the gas 0.56 eV (77%) too low, the 5 splittings on the surface 0.29 eV (31%) too low and the 3 recombinations 0.28 eV (22%) too high. In rev-vdW-DF2, 29 differences between them of over 0.2 eV (0.87 on average) were 58% off, and 86% had the right sign. So rev-vdW-DF2 missed our pass mark (0.2 eV and 25%, with differences under 50% off and 85% right in sign). RPBE met it. Trends between faces are barely tested. No measured case had a halogen, a precursor or a large ligand, or was on Mo or a silicide.", "No measured case had B, Si, P, a bare cluster or a C–C scission, and the error in an energy of formation grows with each atom.", "A random 162 steps were searched again on PET-MAD alone, about three times as hard and from another seed. In rev-vdW-DF2 its top was over 0.1 eV lower (about 14% of a typical barrier) in 24, and that much higher in 11. Only 10 of the lower ones were converged saddles that lead to the products, and those were at most 0.5 eV lower.", "As a test of the program alone, VASP made r²SCAN+rVV10 single points on the same structures for 1099 steps of smaller fragments without spin. Its barriers differed from our DFT code's by a mean 0.004 eV (0.6% of their mean size), and by at most 0.03."], "outcome": "The top is a saddle that was converged on DFT's forces, with a negative curvature along its mode. DFT relaxations from its two sides gave the structures before and after it. Those could stop at 0.05 eV/Å, so either may be a shelf and no true minimum.", "top_above_the_reactants_eV": {"rev-vdW-DF2": 2.91, "r²SCAN+rVV10": 3.15, "optB88-vdW": 2.93, "RPBE": 3.08, "range": "0.24 eV, 8% of their mean size (0.24 eV without RPBE)"}, "reaction_energy_eV": {"rev-vdW-DF2": 2.14, "r²SCAN+rVV10": 2.15, "optB88-vdW": 2.25, "RPBE": 2.3, "range": "0.16 eV, 7% of their mean size (0.11 eV without RPBE)", "signs": "agree"}, "rates": {"about": "By transition-state theory, at kT/h over the highest in free energy of the top and the two sides, with no tunnelling, diffusion or count of equivalent paths. Where two fragments meet, a constant is per site, and is to be multiplied by both coverages. The adsorbate's atoms vibrate harmonically on a rigid slab, with imaginary modes and those under 50 cm⁻¹ raised to that, which understates the entropy of what is loosely bound.", "°C": [200, 300, 400], "forward": {"rev-vdW-DF2_zero_point_change_to_the_top_eV": -0.07, "rev-vdW-DF2_prefactor_over_the_top_at_300_°C_per_s": "2.6e+12", "log10_rate_constant_per_s": {"rev-vdW-DF2": [-17.8, -12.5, -8.8], "r²SCAN+rVV10": [-20.4, -14.6, -10.6], "optB88-vdW": [-18.0, -12.7, -8.9], "RPBE": [-19.6, -14.0, -10.0], "range": [2.6, 2.1, 1.8], "range_without_RPBE": [2.6, 2.1, 1.8]}}, "backward": {"rev-vdW-DF2_zero_point_change_to_the_top_eV": -0.02, "rev-vdW-DF2_prefactor_over_the_top_at_300_°C_per_s": "1.0e+13", "log10_rate_constant_per_s": {"rev-vdW-DF2": [5.0, 6.4, 7.4], "r²SCAN+rVV10": [2.6, 4.4, 5.7], "optB88-vdW": [6.0, 7.3, 8.1], "RPBE": [4.9, 6.4, 7.4], "range": [3.4, 2.9, 2.4], "range_without_RPBE": [3.4, 2.9, 2.4]}}}, "in_rev-vdW-DF2": {"apart": {"CCCC*": "C to 1 Si (×2)", "C*": "C to 2 Pt and 2 Si", "CCC*": "C to 1 Pt and 1 Si; C to 1 Pt and 2 Si"}, "along_the_path": {"before": {"eV_against_the_top_on_the_structures_mesh": -2.91, "parting_C1–C2_Å": 1.25, "bonded": "C to 1 Si (×2)"}, "top": {"eV_against_the_top_on_the_structures_mesh": 0.0, "parting_C1–C2_Å": 2.02, "bonded": "C to 1 Pt and 2 Si; C to 1 Pt and 1 Si; C to 1 Si"}, "after": {"eV_against_the_top_on_the_structures_mesh": -0.62, "parting_C1–C2_Å": 2.92, "bonded": "C to 2 Pt and 2 Si; C to 1 Pt and 1 Si; C to 1 Si"}}, "at_the_top": {"bonds_to_the_slab_Å": {"C1–Si(s)": [1.88, 1.9], "C1–Pt(s)": [2.12], "C2–Si(s)": [1.82], "C2–Pt(s)": [2.36], "C4–Si(s)": [1.82]}, "own_bonds_Å": {"C2–C3": 1.34, "C3–C4": 1.27}, "bader_charge_e": -2.92, "bader_charges_e": {"C1": -1.35, "C2": -0.69, "C3": -0.23, "C4": -0.66}, "work_function_eV": {"clean": 5.07, "with_it": 5.09}, "d_band_centre_of_the_bonded_atoms_when_clean_eV": -3.4, "largest_move_of_a_slab_atom_Å": 0.85, "wavenumbers_cm-1": "366i 145 239 259 327 424 447 472 570 681 1280 1817", "structure_Å": "C1 0.00 0.00 0.47; C2 -0.10 1.91 1.11; C3 -1.29 2.45 1.37; C4 -2.47 2.92 1.33; Pt(s) -0.77 0.47 -1.45; Si(s) -0.89 -1.61 0.07; Si(s) 1.51 1.11 0.79; Pt(s) 0.61 3.00 -0.86; Si(s) -3.35 3.74 -0.03"}}, "notes_on_the_results": {"doubts": ["CCC* moves an atom of the slab by 0.86 Å, so it doesn't simply lie on the face as that was cut.", "The top moves an atom of the slab by 0.85 Å, so it doesn't simply lie on the face as that was cut."]}, "run_times": ["a search for a fragment's poses with the learned potential PET-MAD (100 atoms): 426 s on 16 vCPUs (Intel Xeon).", "a search for a step's saddles with the learned potential PET-MAD (100 atoms): 840 s on 16 vCPUs (AMD EPYC).", "rev-vdW-DF2 search for a saddle and its ends in our DFT code, with the learned potential PET-MAD choosing the steps, 2 runs (100 atoms): 1,068 to 1,278 s each on 16 vCPUs (AMD EPYC).", "rev-vdW-DF2 relaxation of a slab in our DFT code (96 atoms): 43 s on 16 vCPUs (AMD EPYC).", "rev-vdW-DF2 single point on a slab in our DFT code, with a search for lower electronic states, 3 runs (96 to 100 atoms): 43 to 395 s each on 16 vCPUs (AMD EPYC).", "r²SCAN+rVV10 single point on a slab in our DFT code, with a search for lower electronic states, 2 runs (96 to 100 atoms): 204 to 400 s each on 16 vCPUs (AMD EPYC, Intel Xeon).", "optB88-vdW single point on a slab in our DFT code, with a search for lower electronic states, 2 runs (96 to 100 atoms): 54 to 160 s each on 16 vCPUs (AMD EPYC, Intel Xeon).", "RPBE single point on a slab in our DFT code, with a search for lower electronic states, 2 runs (96 to 100 atoms): 36 to 67 s each on 16 vCPUs (AMD EPYC, Intel Xeon).", "searches for saddles and their ends with a learned potential, and not DFT (100 atoms): 26 s on one shared H100.", "rev-vdW-DF2 force constants of an adsorbate by finite differences in our DFT code (100 atoms): 1,387 s on 16 vCPUs (Intel Xeon)."]}